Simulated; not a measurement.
{"formula": "Ba2LuUO6", "space_group": "Fm-3m", "property": "band gap", "method": {"name": "HSE06, without phonons or spin–orbit coupling", "program": "dft", "known_error": "We have no test on such magnets, and in our tests on four magnetic dioxides of actinides HSE06 missed the measured gap by 0.3 eV on average."}, "notes": ["Whether the gap is direct is judged in the zone of the magnetic cell, which is twice as large as the crystal's primitive cell and folds its bands.", "Spin–orbit coupling, which is left out, splits a partly filled f shell, and may change this gap markedly.", "The remaining notes are on the crystal's structure and ground state.", "The ground state's moments on uranium are the spins alone, without the orbital moments that spin–orbit coupling brings. The real moments on uranium, and their order, may be quite different, or they may vanish.", "r²SCAN+U can choose the wrong magnetic order, or give one to a crystal that really has none."], "structure": {"cell": {"a": 8.672}, "sites": [["Ba", "8c", 0.25, 0.25, 0.25], ["Lu", "4a", 0, 0, 0], ["U", "4b", 0.5, 0.5, 0.5], ["O", "24e", 0.2526, 0, 0]], "relaxed_in": "r²SCAN+U (U = 1 eV on uranium)", "starting_structure": "a calculated one from the Materials Project"}, "values": {"band_gap_eV": 4.1, "gap_type": "direct", "least_direct_gap_eV": 4.1, "band_gap_with_spin_orbit_eV": null, "sizes_of_the_largest_moments_within_atomic_spheres_μB": {"U": 0.87}}, "ground_state": {"method": "r²SCAN+U", "program": "dft", "energy_above_hull_meV_per_atom": 16, "band_gap_eV": 2.89, "band_gap_with_spin_orbit_eV": 2.63, "magnetic_order": "antiferromagnetic"}, "notes_on_the_results": {"notes": ["HSE06 with spin–orbit coupling isn't set up here for magnets. The change that the coupling makes in r²SCAN+U would leave a gap of 3.83 eV, but what it does to this partly filled shell there needn't hold in HSE06.", "The remaining notes are on the crystal's structure and ground state.", "The crystal lies 16 meV per atom above another structure of this formula, one from our own calculations in space group P2_1/c."]}, "run_times": {"this_property": ["HSE06 single point with band energies, 2 runs (20 atoms, 25 k-points, bands at 4 k-points, spin-polarised): 3.1 to 4.5 min each on 16 vCPUs (AMD EPYC).", "PBEsol+U single point, 2 runs (20 atoms, 16 k-points, spin-polarised): 13 to 15 s each on 4 vCPUs (Intel Xeon).", "PBEsol+U search for the lowest filling of the orbitals (20 atoms, 16 k-points, spin-polarised, light settings): 43 s on 4 vCPUs (Intel Xeon).", "Together these used 2.1 vCPU-hours."]}}